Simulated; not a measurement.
{"material": "amorphous Y₃₅Si₃₀B₂₀Al₁₅ oxide", "nominal_atomic_percent": {"Al": 5.66, "B": 7.55, "O": 62.26, "Si": 11.32, "Y": 13.21}, "how_its_cells_were_made": "The learned potential PET-MAD-S 1.6 cooled 6 melts of about 98 atoms (starting temperature 4200 to 4500 K) at 120 K/ps, with its pressure corrected to DFT's, to 45% of their starting temperature, and then to 300 K in a few ps. VASP, in r²SCAN+rVV10 without spin, then relaxed each glass's atoms and volume at 0 K. Springs kept the hot anions from pairing. So fast a quench leaves more disorder than a real glass has, and the composition may really crystallise or unmix.", "cell": "Number 4 of 6. One cell's values scatter about the glass's.", "atoms_in_the_cell": {"Al": 5, "B": 8, "O": 63, "Si": 12, "Y": 13}, "structure": {"method": "A learned potential's quench, last relaxed in r²SCAN+rVV10 by our DFT code.", "cubic_cell_side_angstrom": 10.823, "positions_angstrom": {"Al": [[9.26, 8.9, 10.82], [0.8, 6.59, 5.89], [2.32, 1.71, 7.39], [6.18, 2.91, 10.7], [2.32, 6.45, 0.16]], "B": [[3.57, 5.93, 4.91], [9.95, 0.44, 9.94], [3.6, 1.65, 1.97], [1.33, 10.37, 9.42], [9.78, 5.61, 3.6], [2.8, 8.57, 8.47], [5.09, 5.45, 0.1], [8.73, 2.15, 6.93]], "O": [[3.33, 1.64, 0.65], [10.36, 1.69, 10.21], [4.77, 1.03, 2.44], [4.01, 0.42, 7.49], [7.8, 6.08, 8.04], [0.46, 2.84, 1.56], [9.09, 4.36, 4.0], [8.3, 8.53, 4.38], [3.43, 2.81, 8.45], [4.25, 4.8, 4.5], [5.42, 2.57, 6.55], [7.73, 3.6, 10.46], [8.75, 1.78, 3.1], [10.12, 6.41, 4.84], [6.56, 9.96, 8.74], [2.92, 7.68, 7.4], [6.36, 3.52, 3.93], [4.13, 0.18, 4.89], [1.64, 9.27, 8.49], [7.76, 8.12, 0.4], [10.69, 10.43, 9.11], [0.97, 2.89, 8.15], [2.87, 2.24, 3.01], [10.4, 5.12, 8.85], [5.43, 6.93, 7.77], [8.56, 2.05, 5.56], [0.33, 5.18, 3.0], [5.68, 2.03, 9.25], [0.09, 2.44, 4.48], [10.27, 10.38, 4.65], [2.23, 5.95, 4.95], [5.34, 10.05, 0.52], [3.85, 8.9, 9.26], [6.2, 6.21, 3.34], [6.71, 1.54, 0.92], [1.63, 4.88, 0.62], [2.05, 0.76, 9.12], [4.99, 4.12, 0.34], [1.62, 10.08, 10.81], [9.73, 4.65, 0.82], [4.05, 6.35, 0.01], [9.31, 3.29, 7.4], [5.61, 4.43, 8.27], [2.67, 2.48, 5.71], [10.42, 8.94, 1.33], [1.33, 0.48, 6.51], [8.53, 9.4, 6.99], [10.64, 7.24, 7.35], [9.14, 6.53, 2.74], [6.3, 6.09, 10.71], [6.61, 5.5, 5.85], [0.96, 8.3, 5.39], [1.9, 7.72, 1.26], [8.37, 1.09, 7.74], [0.59, 4.81, 6.42], [4.34, 6.95, 5.33], [8.93, 10.65, 10.61], [1.58, 6.74, 9.43], [6.52, 0.11, 6.21], [9.84, 7.51, 9.81], [6.92, 10.23, 2.65], [1.49, 9.87, 2.72], [5.04, 9.05, 6.44]], "Si": [[6.36, 5.59, 7.49], [1.25, 9.19, 1.27], [5.99, 4.99, 4.33], [5.99, 0.25, 1.61], [0.09, 6.72, 8.89], [7.46, 10.52, 7.55], [4.84, 10.64, 6.26], [4.99, 2.91, 8.03], [10.76, 4.0, 7.66], [9.34, 2.78, 4.24], [0.33, 4.46, 1.52], [4.38, 7.67, 6.75]], "Y": [[1.68, 3.84, 4.44], [8.15, 10.79, 4.42], [4.65, 2.31, 4.56], [7.36, 7.75, 2.56], [5.81, 8.22, 10.03], [10.57, 8.42, 3.61], [1.56, 0.58, 4.38], [0.05, 9.7, 6.84], [4.21, 0.33, 9.69], [1.62, 2.62, 10.35], [8.38, 5.63, 10.28], [8.5, 7.25, 6.16], [8.99, 2.39, 0.95]]}}, "density": {"method": "The volume that VASP's r²SCAN+rVV10 gave after the learned potential's quench.", "known_error": "It was 4% from the measured density (root mean square) in 45 oxide glasses and dense films.", "g_per_cm3": 3.56}, "thermal_conductivity": {"method": "Calculated by the harmonic theory of Allen and Feldman, in r²SCAN+rVV10 without spin, by our plane-wave PAW DFT code. That relaxed the cell's atoms again at its volume, to 0.003 eV/Å, and found its force constants by perturbation theory, at 500 eV and Γ. They were interpolated to 4×4×4 wavevectors, with the long-ranged forces of the Born charges. A mode's diffusivity sums its couplings to the others by the heat flux, and we gave that sum's delta function a Gaussian's standard deviation of 1.4 meV, which is four spacings of the lower half of the modes. The modes have Bose–Einstein statistics, and the structure is frozen at every temperature. Anharmonicity, the long free paths of sound waves, any electrons' heat and a film's interfaces are left out.", "known_error": "It usually reads low, and it failed its check on films. For about 55 bulk oxide glasses at room temperature, it gave a median 0.8 of the measured value, and 0.65 to 1.1 for eight in ten. About a quarter of those were measured as diffusivities, which we multiplied by our own heat capacities. For 19 oxide and nitride films the median was 0.8 too, but that range was 0.5 to 1.6, and it predicted the changes between one laboratory's films no better than assuming none. In–Zn and In–Ga–Zn oxides read 0.45 to 0.75, and no oxide of Hf or Zr could be checked. Other temperatures are nearly unchecked, and the cold values can be much lower still, as Si₃N₄'s was at 100 K.", "at_300_k_w_per_m_k": 0.76, "along_x_y_and_z_at_300_k_w_per_m_k": [0.734, 0.868, 0.677], "by_temperature_w_per_m_k": {"100 K": 0.4, "150 K": 0.544, "200 K": 0.642, "250 K": 0.71, "300 K": 0.76, "400 K": 0.825, "500 K": 0.865, "600 K": 0.89}}, "dielectric_response": {"method": "Perturbation theory in r²SCAN+rVV10 by our DFT code, on a shifted 2×2×2 mesh, with the ions' part from the harmonic modes at Γ. One soft mode can dominate that part in a cell.", "known_error": "These weren't themselves checked against measurements. In 356 oxide cells both constants were a median 2% above those of a method in VASP, whose static constant erred by about 25% against measured oxides. That one was 1.6 to 1.8 times too high for five of nine films with much La or Zr, and only 0.4 to 0.6 of the four highest measured constants, those of Nb₂O₅, SrTa₂O₆, LaLuO₃ and a bismuth borate.", "electronic_dielectric_constant": 2.92, "static_dielectric_constant": 9.02, "mean_born_charges_e": {"Al": 2.89, "B": 2.35, "O": -1.89, "Si": 3.25, "Y": 3.58}}, "run_times": ["r²SCAN+rVV10 relaxation, perturbation theory with a field and Allen–Feldman sums in our DFT code (101 atoms): 504 s on 16 vCPUs (AMD EPYC)."]}